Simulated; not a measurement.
{"material": "amorphous Sn₁₀Te₇₀Se₂₀", "family": "selector and phase-change alloys", "design": {"base": "Te", "second": "Sn", "second_percent": 10, "third": "Se", "third_percent": 20, "fourth": null, "fourth_percent": 0}, "nominal_atomic_percent": {"Se": 20.0, "Sn": 10.0, "Te": 70.0}, "method": "One cell of this glass, which learned potentials quenched from the melt and DFT then relaxed. One cell's values scatter about the glass's. The melts were cooled under a load, which was chosen to bring six trial glasses near their measured densities. So fast a quench leaves more disorder than a real glass has, and the composition may really crystallise or unmix. VASP then calculated the cells in r²SCAN+rVV10 at one k-point, without spin. A cell counts as relaxed if no force is over 0.15 eV/Å. A learned potential proposes how the ions follow a strain or a field, and directions in which it slides are pinned. That can leave one cell's modulus a fifth too high. The moduli are Voigt's averages, an upper bound. Neighbours are counted within 0.4 Å of the sum of their covalent radii but not across four-membered rings, and their means are over the atoms. The mean bond length averages each kind of bond's median. The formation energy is from the elements' crystals and molecules, whose runs had their own cutoff and k-meshes, with no correction. The electrons' responses are plain r²SCAN's. The spectrum is of independent electrons on a finer mesh, with the empty bands raised by HSE06's shift. Tauc's line is fitted where α is 100,000 to 400,000 per cm. The index is at 1550 nm, from that spectrum alone. The index leaves out the defects' absorption, below the Tauc gap or under 0.25 eV in r²SCAN. A nearly gapless cell's index can be a fifth from the others'.", "check_against_measurements": {"summary": "Against measurements on chalcogenide films and glasses, this method's mean error, and its root-mean-square error in a change, were: density 3% low and 4% (32 cases, and 1 with no value); Young's modulus 14% low and 20% (32 cases); index 7% high and 11% (18 cases); dielectric constant κ 4% high and 24% (8 cases, and 2 with no value); Tauc gap 22% low and 29% (27 cases). Over amorphous materials of all sorts, they were 1% high and 2% for 50 bond lengths, and 1% high and 13% for 53 coordination numbers. Between like materials the Tauc gap did no better than predicting no change. There were too few cases to judge dielectric constant κ. No formation energy or thermal conductivity was compared.", "properties": {"density": {"bar": "met", "least_change_taken_as_resolved": "10%"}, "Young's modulus": {"bar": "missed, with an error in a change of 20%, against a bar of 13% and 44% for predicting no change", "least_change_taken_as_resolved": "22%"}, "refractive index": {"bar": "missed, with an error in a change of 11%, against a bar of 3.5% and 22% for predicting no change", "least_change_taken_as_resolved": "13%"}, "mean bond length": {"bar": "missed, with an error in a change of 2.7% among films, against a bar of 2% and 22% for predicting no change", "least_change_taken_as_resolved": "4%"}, "mean coordination number": {"bar": "missed, with an error in a change of 13% (15% among films), against a bar of 10% and 69% for predicting no change", "least_change_taken_as_resolved": "17%"}}, "failed": {"Tauc gap, between like materials": "an error in a change of 29%, against a bar of 9% and 24% for predicting no change"}}, "atoms_in_the_cell": {"Se": 20, "Sn": 10, "Te": 70}, "density_g_per_cm3": 5.626, "youngs_modulus_gpa": 19.813, "mean_coordination": 2.52, "mean_bond_length_angstrom": 2.792, "formation_energy_ev_per_atom": 0.031, "refractive_index": 4.815, "tauc_gap_ev": 0.467, "bulk_modulus_gpa": 16.661, "shear_modulus_gpa": 7.61, "hse06_gap_between_levels_at_gamma_ev": 0.357, "failures": ["It gave no response to a field. Its gap in r²SCAN is under 0.25 eV, which is too narrow for a finite field."], "structure_from_the_learned_potential": {"cubic_cell_side_angstrom": 15.067, "positions_angstrom": {"Se": [[13.43, 11.921, 0.328], [14.659, 12.798, 11.733], [8.833, 12.537, 7.582], [3.571, 9.663, 0.229], [13.114, 5.853, 1.607], [3.417, 4.62, 1.326], [12.766, 11.677, 8.409], [1.147, 13.875, 2.938], [9.472, 1.921, 6.773], [13.043, 0.21, 9.776], [12.768, 0.869, 13.681], [7.25, 14.455, 4.527], [11.492, 12.874, 4.512], [0.255, 4.187, 13.98], [1.293, 7.372, 2.319], [5.727, 0.011, 8.268], [7.587, 10.175, 5.112], [1.08, 14.737, 14.856], [9.078, 0.689, 10.373], [8.305, 12.676, 13.123]], "Sn": [[11.189, 14.292, 11.633], [8.461, 1.73, 4.257], [0.28, 11.037, 13.547], [13.89, 8.445, 1.835], [8.894, 12.484, 4.933], [0.698, 5.023, 1.341], [6.881, 14.606, 11.851], [13.629, 14.676, 0.912], [12.787, 3.681, 14.808], [8.344, 14.98, 8.038]], "Te": [[11.197, 9.134, 4.055], [4.459, 7.35, 8.546], [14.956, 11.202, 3.905], [3.122, 0.656, 11.618], [15.013, 2.379, 2.188], [1.952, 6.034, 8.046], [7.009, 1.715, 14.074], [13.091, 5.013, 7.491], [2.183, 10.888, 5.442], [9.444, 8.966, 6.466], [11.169, 11.984, 14.067], [5.756, 6.43, 14.73], [14.098, 8.41, 9.927], [10.025, 14.524, 0.862], [5.206, 11.755, 3.154], [4.059, 5.888, 4.534], [0.559, 11.811, 7.6], [1.332, 14.964, 5.181], [3.455, 2.429, 0.106], [14.233, 8.45, 13.951], [5.211, 8.023, 5.799], [13.686, 9.031, 5.317], [6.194, 2.981, 10.937], [1.477, 6.559, 5.218], [12.171, 1.852, 6.012], [12.417, 3.128, 10.703], [1.937, 9.64, 11.479], [5.109, 10.166, 11.944], [7.689, 8.212, 13.563], [11.942, 10.126, 12.071], [11.373, 0.303, 3.748], [3.773, 1.691, 4.994], [6.644, 11.822, 0.754], [6.36, 3.587, 8.145], [4.863, 13.34, 6.623], [10.427, 5.434, 4.318], [9.122, 11.847, 1.92], [9.801, 7.707, 0.16], [14.919, 2.458, 4.95], [9.955, 1.566, 13.862], [4.437, 11.186, 8.269], [3.682, 3.874, 11.618], [9.24, 4.474, 12.462], [0.107, 3.541, 10.665], [7.335, 8.923, 8.8], [0.495, 0.176, 12.431], [7.689, 11.036, 11.038], [10.274, 3.309, 2.583], [10.678, 11.529, 9.988], [4.331, 6.634, 11.52], [4.223, 0.567, 1.969], [1.75, 7.143, 12.762], [8.443, 8.654, 2.364], [12.473, 14.096, 7.545], [7.119, 0.463, 1.529], [8.76, 4.979, 8.343], [2.293, 11.917, 0.218], [2.478, 12.446, 9.808], [3.927, 9.303, 2.741], [0.882, 8.881, 7.958], [0.444, 1.933, 8.361], [7.439, 4.788, 1.038], [11.973, 7.331, 8.441], [13.23, 5.428, 4.699], [11.845, 5.359, 12.41], [8.26, 6.685, 10.431], [3.181, 1.839, 7.854], [7.387, 6.168, 3.441], [6.245, 3.428, 4.897], [4.222, 12.854, 12.212]]}}, "structure_relaxed_by_dft": {"cubic_cell_side_angstrom": 15.114, "positions_angstrom": {"Se": [[13.483, 12.118, 0.098], [0.093, 12.944, 11.631], [8.67, 12.622, 7.577], [3.237, 9.551, 0.162], [13.353, 5.947, 1.711], [3.502, 4.697, 1.266], [12.685, 11.811, 8.513], [0.822, 13.786, 3.167], [9.442, 2.052, 6.676], [12.802, 14.989, 10.16], [12.726, 1.12, 13.758], [7.432, 14.454, 4.367], [11.736, 13.009, 5.024], [0.225, 4.323, 14.0], [1.473, 7.53, 2.183], [5.722, 0.249, 7.979], [7.674, 10.236, 5.069], [1.082, 14.78, 14.947], [9.052, 0.759, 10.229], [8.244, 13.004, 13.095]], "Sn": [[10.457, 14.075, 11.722], [8.658, 1.652, 4.108], [0.345, 11.051, 13.474], [14.105, 8.562, 1.851], [9.072, 12.501, 4.931], [0.842, 5.101, 1.277], [6.511, 14.492, 11.693], [13.665, 14.881, 0.869], [12.915, 3.625, 15.004], [8.327, 15.106, 7.902]], "Te": [[11.161, 8.889, 4.291], [4.067, 7.455, 8.55], [15.039, 11.389, 4.336], [3.03, 0.664, 11.532], [0.129, 2.374, 2.155], [1.584, 6.207, 7.96], [6.872, 1.5, 13.954], [13.438, 4.909, 7.445], [2.36, 11.045, 5.745], [9.338, 9.011, 6.604], [11.209, 12.006, 14.043], [6.371, 6.987, 14.633], [13.555, 8.146, 9.97], [9.971, 14.487, 1.065], [5.349, 11.789, 2.789], [4.079, 5.866, 4.644], [0.72, 12.226, 7.704], [1.387, 0.057, 5.23], [3.545, 2.565, 15.085], [14.199, 8.499, 13.988], [5.324, 8.12, 5.675], [14.062, 8.837, 5.745], [6.043, 3.023, 10.911], [1.537, 6.853, 5.102], [12.14, 1.967, 6.035], [12.157, 2.352, 10.185], [1.879, 9.665, 11.35], [5.092, 10.424, 13.595], [8.674, 8.495, 13.706], [11.933, 10.205, 12.009], [11.535, 0.272, 3.894], [3.855, 1.798, 4.59], [7.064, 11.259, 0.676], [6.183, 3.787, 8.234], [4.801, 13.54, 6.478], [10.609, 5.142, 4.152], [9.725, 11.879, 2.039], [10.541, 7.478, 0.364], [14.962, 2.603, 4.904], [9.839, 1.468, 13.783], [4.65, 11.414, 8.203], [3.554, 3.998, 11.575], [9.364, 4.159, 12.767], [14.752, 3.311, 10.551], [7.162, 9.027, 8.991], [0.506, 0.332, 12.545], [7.592, 11.087, 11.169], [10.461, 3.115, 2.25], [10.383, 11.496, 9.975], [4.122, 6.753, 11.362], [4.102, 0.616, 1.946], [1.517, 7.155, 12.62], [9.002, 8.525, 2.484], [12.267, 14.151, 7.619], [7.044, 0.22, 1.371], [8.666, 4.999, 8.412], [2.009, 11.77, 0.516], [2.649, 12.475, 9.902], [4.315, 9.263, 3.181], [0.416, 9.171, 8.151], [0.368, 1.791, 8.282], [7.684, 4.976, 0.775], [11.76, 6.956, 8.306], [13.416, 5.427, 4.612], [11.882, 5.206, 12.761], [8.358, 6.915, 10.348], [3.058, 1.882, 7.743], [7.543, 5.914, 3.42], [6.407, 3.394, 4.581], [4.07, 13.066, 12.84]]}}, "run_times": ["melt and quench on a learned NEP in LAMMPS, and an anneal on PET-MAD-S 1.6, 6 runs (100 atoms): 860 to 956 s each on 4 vCPUs (AMD EPYC).", "r²SCAN+rVV10 relaxation in VASP, 6 runs (100 atoms): 1,383 to 3,177 s each on 16 vCPUs (AMD EPYC, Intel Xeon).", "r²SCAN response to a field in VASP, with no result, 2 runs: 87 to 9,646 s each on 16 vCPUs (AMD EPYC, Intel Xeon).", "r²SCAN+rVV10 elastic constants in VASP, 6 runs (100 atoms): 989 to 2,706 s each on 16 vCPUs (AMD EPYC, Intel Xeon).", "HSE06 levels in VASP, 4 runs (100 atoms): 218 to 269 s each on 16 vCPUs (AMD EPYC).", "r²SCAN optical spectrum in VASP, 4 runs (100 atoms): 493 to 1,011 s each on 16 vCPUs (AMD EPYC, Intel Xeon).", "r²SCAN response to a field in VASP, 2 runs (100 atoms): 4,879 to 8,504 s each on 16 vCPUs (AMD EPYC).", "r²SCAN+rVV10 force constants in VASP (100 atoms): 786 s on 16 vCPUs (Intel Xeon)."]}